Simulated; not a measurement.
{"formula": "Ta2MoRh", "space_group": "Fm-3m", "property": "relaxed structure and formation energy", "method": {"name": "r²SCAN", "program": "dft", "known_error": "On alloys and other crystals with few anions or none in our tests, it missed measured formation enthalpies by 0.05 eV per atom and volumes by 1.5% on average. Its competing phases and elements may have used one too. Put on one zero, their energies agreed within 0.13 meV per atom in nine of ten, but about one magnetic run in fifty ended in another state."}, "notes": ["A learned potential took the relaxation's first steps, and DFT finished it. No distortion of lower symmetry was looked for, except any that an order of spins or orbitals brings, so the crystal may be unstable against one.", "The values with spin–orbit coupling rest on a further run, with no atom moved. All the others leave it out.", "The hull is built from a list of measured and predicted phases of these elements, in the same method. Most of those were relaxed by a learned potential and then loosely by DFT, which in a few left the potential's cell as it was.", "In our tests the cohesive energies of 22 transition metals missed by 0.4 eV per atom on average, and a compound carries its elements' errors in proportion.", "The states at the Fermi level are averaged over about 0.1 eV.", "The formation energy is relative to bcc Ta, bcc Mo and fcc Rh.", "Our list of phases has no other structure of this formula, so none was compared."], "structure": {"cell": {"a": 6.376}, "sites": [["Ta", "8c", 0.25, 0.25, 0.25], ["Mo", "4a", 0, 0, 0], ["Rh", "4b", 0.5, 0.5, 0.5]], "relaxed_in": "r²SCAN", "before_relaxation": {"source": "a calculated one from the Alexandria database", "space_group": "Fm-3m", "cell": {"a": 6.416}, "sites": [["Ta", "8c", 0.25, 0.25, 0.25], ["Mo", "4a", 0, 0, 0], ["Rh", "4b", 0.5, 0.5, 0.5]]}}, "values": {"formation_energy_eV_per_atom": -0.335, "energy_above_hull_meV_per_atom": 57, "cohesive_energy_eV_per_atom": 7.08, "band_gap_eV": 0.0, "states_at_fermi_level_per_eV_per_atom": 0.81, "unenhanced_sommerfeld_coefficient_mJ_per_K2_per_mol_of_atoms": 1.91, "density_g_per_cm3": 14.37, "volume_Å3_per_atom": 16.2, "magnetic_order": "none", "formation_energy_with_spin_orbit_eV_per_atom": -0.343, "band_gap_with_spin_orbit_eV": 0.0, "states_at_fermi_level_with_spin_orbit_per_eV_per_atom": 0.83, "dimensions_of_bonding": 3, "is_polar": false, "nearest_neighbours_Å": {"Ta–Mo": 2.76, "Ta–Rh": 2.76}, "neighbours": {"Ta": "4 Mo at 2.76 Å, 4 Rh at 2.76 Å and 6 Ta at 3.19 Å", "Mo": "8 Ta at 2.76 Å and 6 Rh at 3.19 Å", "Rh": "8 Ta at 2.76 Å and 6 Mo at 3.19 Å"}, "lowest_mixture_of_other_formulas": [{"formula": "Ta3Mo2Rh", "space_group": "Cmmm", "share_of_atoms": 0.75, "formation_energy_eV_per_atom": -0.348, "structure_is_by_analogy": true}, {"formula": "TaRh2", "space_group": "I4_1/amd", "share_of_atoms": 0.15, "formation_energy_eV_per_atom": -0.633, "structure_is_from": "our own calculations"}, {"formula": "Ta3Rh", "space_group": "Pm-3n", "share_of_atoms": 0.1, "formation_energy_eV_per_atom": -0.364, "structure_is_by_analogy": true}], "energy_above_that_mixture_meV_per_atom": 57}, "notes_on_the_results": {"notes": ["The relaxed crystal is itself among the listed phases, one built by analogy with a form of Ta₂MoIr.", "No lower state came from starting with parallel or opposed spins. The first, coarse run had moments, which died in the relaxation."]}, "run_times": {"relaxation_and_ground_state": ["The learned potential PET-MAD, first guess at the structure, which DFT may not use (4 atoms): 10 s on 4 vCPUs (AMD EPYC).", "r²SCAN single point, 7 runs: from 5 s (4 atoms, 8×8×8 k-mesh, light settings) to 14 s (8 atoms, 256 k-points, spin-polarised, light settings) on 4 vCPUs (AMD EPYC), summing to 57 s.", "r²SCAN relaxation, 3 runs (4 atoms): from 11 s (8×8×8 k-mesh, spin-polarised, 4 steps) to 14 s (15×15×15 k-mesh, 5 steps) on 4 vCPUs (AMD EPYC), summing to 37 s.", "r²SCAN single point with band energies (4 atoms, 9×9×9 k-mesh, bands at 132 k-points): 8 s on 4 vCPUs (AMD EPYC).", "r²SCAN single point with density of states (4 atoms, 13×13×13 k-mesh): 8 s on 4 vCPUs (AMD EPYC).", "r²SCAN+SOC single point with density of states (4 atoms, 13×13×13 k-mesh): 7 s on 16 vCPUs (AMD EPYC).", "Together these used 9.9 vCPU-minutes."]}}